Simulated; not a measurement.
{"property": "segregation of a dopant, solute or vacancy to a planar fault", "host": "Pt", "host_structure": "fcc", "fault": "coherent twin boundary on (1 1 1)", "guest": "Ag on a site of Pt", "series": ["Guests on sites of Pt at the coherent twin boundary on (1 1 1) in fcc Pt"], "definition": "A segregation energy is that of the cell with the guest at a site, less that with it at the reference, 9.1 Å from the fault's middle. A negative one means that the fault binds the guest.", "method": "r²SCAN, with plane waves and PAW, in a fixed periodic cell of 192 sites, in which the faults lie 18 Å apart and the guest 9.7 Å from its images. The learned potential PET-MAD, which knows no charge, relaxed 15 starts, with the guest or its neighbours pushed off each site. r²SCAN relaxed every atom, from each ideal site, keeping each start's symmetry. The plane waves faded out smoothly about a cutoff of 570 eV, with Gaussian smearing of 0.2 eV, and energies are taken to zero width. It was relaxed on 4×4×1 k-points, and its energy is on 7×7×2. The DFT code's search for lower electronic states ran on each final structure, on the coarser mesh, and included magnetic ones. PBEsol and RPBE repeated the main sites as single points on r²SCAN's structures, at 330 and 330 eV. The structures were scaled by 0.994 for PBEsol and 1.013 for RPBE, which brings the pure host to that functional's own volume. There is no spin–orbit coupling, and no vibration or temperature. Neighbours are listed out to 3.40 Å, or to 1.22 times the nearest one's distance if that is more.", "known_errors": "No segregation energy has been checked directly. The changes that they imply in an intrinsic fault's energy missed their check against four measured alloys of Cu and Ag, with 5 to 10% of solute: all fell, as measured, but the median error was 75% (8 mJ/m²), and the three of Cu fell too far. Wider or longer cells, or denser k-meshes, moved the energies of ten substitutional solutes in nonmagnetic elemental metals by 0.005 eV (5%) on average, and at most by 0.02. Larger cells weren't tried in compounds. A search with three times the starts and no symmetry changed one of 13 cases drawn at random, none of them an interstitial, by over 0.01 eV. That was Ni in TiN, by 0.06, which can leave its site in several directions. A metal's expansion is an estimate, corrected by the finer mesh's stress and a guessed stiffness, and can differ by 0.05 Å from its relaxed structure's.", "segregation_energy_on_the_site_nearest_the_fault's_middle_eV": {"r2SCAN": -0.015, "PBEsol": -0.019, "RPBE": -0.023}, "agreement": "The methods agree on the sign. They span 0.008, or 42% of their mean size.", "lowest_site_near_the_fault": {"height_ang": -2.3, "segregation_energy_eV": {"r2SCAN": -0.046, "PBEsol": -0.038, "RPBE": -0.041}}, "sites": [{"height_ang": 0.0, "segregation_energy_eV": {"r2SCAN": -0.015, "PBEsol": -0.019, "RPBE": -0.023}, "r2SCAN": {"without_the_guest": {"stacking": "hexagonal", "neighbours_ang": "6 Pt at 2.787, 6 Pt at 2.808", "bader_charge_e": -0.01}, "neighbours_ang": "6 Pt at 2.801, 6 Pt at 2.814", "move_off_the_site_ang": 0.0, "bader_charge_e": 0.31, "segregation_on_the_coarser_mesh_eV": -0.017}}, {"height_ang": -2.3, "segregation_energy_eV": {"r2SCAN": -0.046, "PBEsol": -0.038, "RPBE": -0.041}, "r2SCAN": {"without_the_guest": {"stacking": "cubic", "neighbours_ang": "9 Pt at 2.786, 3 Pt at 2.808", "bader_charge_e": 0.0}, "neighbours_ang": "6 Pt at 2.794, 6 Pt at 2.810", "move_off_the_site_ang": 0.03, "bader_charge_e": 0.32, "segregation_on_the_coarser_mesh_eV": -0.046}}, {"height_ang": -4.57, "segregation_energy_eV": {"r2SCAN": -0.002}, "r2SCAN": {"without_the_guest": {"stacking": "cubic", "neighbours_ang": "12 Pt at 2.786", "bader_charge_e": 0.0}, "neighbours_ang": "12 Pt at 2.794", "move_off_the_site_ang": 0.0, "bader_charge_e": 0.32, "segregation_on_the_coarser_mesh_eV": -0.007}}, {"height_ang": -6.85, "segregation_energy_eV": {"r2SCAN": 0.004}, "r2SCAN": {"without_the_guest": {"stacking": "cubic", "neighbours_ang": "12 Pt at 2.787", "bader_charge_e": 0.0}, "neighbours_ang": "6 Pt at 2.793, 6 Pt at 2.798", "move_off_the_site_ang": 0.0, "bader_charge_e": 0.32, "segregation_on_the_coarser_mesh_eV": 0.002}}, {"height_ang": -9.12, "role": "the reference", "stands_at_eV": 0.0, "r2SCAN": {"without_the_guest": {"stacking": "cubic", "neighbours_ang": "12 Pt at 2.787", "bader_charge_e": 0.0}, "neighbours_ang": "6 Pt at 2.793, 6 Pt at 2.799", "move_off_the_site_ang": 0.0, "bader_charge_e": 0.32}}], "change_in_the_fault's_energy_for_each_percent_of_those_sites_mJ_per_m2": {"about": "It's an estimate for dilute guests spread at random, with no segregation. One part sums the energies on the 5 atomic planes of Pt nearest the fault, and is uncertain by about 0.6, from the reference alone. The other is from the fault's own stress, as each per cent changes the lattice by +0.026%, taken as alike along all axes.", "r2SCAN": -2.1, "its_parts": {"from_the_sites": -2.6, "from_the_lattice": 0.5}}, "relaxation_volume_at_the_reference_from_the_cell's_pressure_r2SCAN_ang3": 1.2, "clean_fault_r2SCAN": {"energy_mJ_per_m2": 163, "expansion_along_the_normal_ang": 0.04, "volume_for_each_site_ang3": 15.34}, "perfect_crystal_r2SCAN": {"space_group": "Fm-3m (225)", "unstrained_cell_to_which_the_indices_refer": {"a_ang": 3.942, "b_ang": 3.942, "c_ang": 3.942, "alpha": 90.0, "beta": 90.0, "gamma": 90.0}, "bulk_modulus_at_fixed_shape_and_sites_GPa": 271}, "structures_r2SCAN": {"about": "The atoms are those nearest the guest, in Å from it, with z along the fault's normal.", "cell_ang": [[8.361, -4.827, 0.0], [0.0, 9.655, 0.0], [0.0, 0.0, 36.49]], "at_a_height_of_0.0_ang": ["Ag 0.000 0.000 0.000", "Pt 1.403 2.425 0.000", "Pt 2.801 0.003 0.000", "Pt -1.398 -2.427 0.000", "Pt 1.398 -2.427 0.000", "Pt -2.801 0.003 0.000", "Pt -1.403 2.425 0.000", "Pt -1.397 0.807 -2.305", "Pt -1.397 0.807 2.305", "Pt 0.000 -1.613 -2.305", "Pt 0.000 -1.613 2.305", "Pt 1.397 0.807 -2.305", "Pt 1.397 0.807 2.305", "Pt -2.783 -1.607 -2.297", "Pt -2.783 -1.607 2.297", "Pt 2.783 -1.607 -2.297", "Pt 2.783 -1.607 2.297", "Pt 0.000 3.213 -2.297", "Pt 0.000 3.213 2.297", "Pt -4.178 -2.412 0.000", "Pt 0.000 4.824 0.000", "Pt 4.178 -2.412 0.000", "Pt 4.178 0.804 -2.303", "Pt 4.178 0.804 2.303", "Pt -2.785 3.216 -2.303", "Pt -2.785 3.216 2.303", "Pt -1.393 -4.020 -2.303", "Pt -1.393 -4.020 2.303", "Pt 1.393 -4.020 -2.303", "Pt 1.393 -4.020 2.303"], "at_the_reference": ["Ag 0.000 0.000 0.000", "Pt 1.397 2.419 0.000", "Pt 2.793 0.000 0.000", "Pt -1.397 -2.419 0.000", "Pt 1.397 -2.419 0.000", "Pt -2.793 0.000 0.000", "Pt -1.397 2.419 0.000", "Pt 1.399 0.807 -2.286", "Pt -1.399 -0.807 2.286", "Pt 1.399 -0.807 2.286", "Pt 0.000 -1.615 -2.286", "Pt 0.000 1.615 2.286", "Pt -1.399 0.807 -2.286", "Pt 2.784 1.608 2.271", "Pt -2.784 -1.608 -2.271", "Pt 0.000 -3.215 2.271", "Pt 2.784 -1.608 -2.271", "Pt -2.784 1.608 2.271", "Pt 0.000 3.215 -2.271", "Pt 1.392 0.804 4.548", "Pt -1.392 -0.804 -4.548", "Pt 0.000 -1.608 4.548", "Pt 1.392 -0.804 -4.548", "Pt -1.392 0.804 4.548", "Pt 0.000 1.608 -4.548", "Pt -4.178 -0.803 2.276", "Pt 2.784 3.217 -2.276", "Pt -2.784 -3.217 2.276", "Pt 4.178 0.803 -2.276", "Pt -1.394 -4.020 -2.276"]}, "run_times": ["r²SCAN relaxation of the perfect crystal, in the DFT code (1 atoms): 16 s on 8 vCPUs (AMD EPYC).", "r²SCAN relaxation of a fault, with single points of it and of the perfect crystal, in the DFT code, in which at least one calculation stopped for want of memory (16 atoms): 1,510 s on 16 vCPUs (Intel Xeon).", "a search of a guest's sites and forms on the learned potential PET-MAD (192 atoms): 60 s on 16 vCPUs (Intel Xeon).", "r²SCAN runs of the wide cell without a guest, in the DFT code (192 atoms): 167 s on 16 vCPUs (AMD EPYC 9755).", "r²SCAN runs of the wide cell without a guest, in the DFT code (192 atoms): 38 s on one H100.", "r²SCAN relaxation and single point of a guest at one site, in the DFT code, 5 runs (192 atoms): 87 to 161 s each on one H100.", "PBEsol search for the perfect crystal's volume, in the DFT code (1 atoms): 5 s on 8 vCPUs (AMD EPYC).", "PBEsol single points on r²SCAN's structures, in the DFT code, 3 runs (192 atoms): 756 to 2,994 s each on 16 vCPUs (AMD EPYC, Intel Xeon).", "RPBE search for the perfect crystal's volume, in the DFT code (1 atoms): 5 s on 8 vCPUs (AMD EPYC).", "RPBE single points on r²SCAN's structures, in the DFT code, 3 runs (192 atoms): 754 to 1,094 s each on 16 vCPUs (AMD EPYC 9755, Intel Xeon, Intel Xeon 6975P-C)."]}